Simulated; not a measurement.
{"material": "amorphous Si₁O₁.₂₂N₀.₅₂ on 4H-SiC", "family": "amorphous insulators on GaN and silicon carbide", "design": {"channel": "4H-SiC", "host": "Si", "guest": "Si", "share": 0.4, "nitrogen": 0.3}, "what": "one cell of amorphous Si₁O₁.₂₂N₀.₅₂", "formula": "N22O53Si43", "method": "Quenched from the melt with the learned potential PET-MAD, which also gave the vibrations, and relaxed with its cell in r²SCAN (our DFT code). The gap with vibrations is from one snapshot, so its difference from the gap at rest is noisy. A gap is at Γ. It passes over one filled level for every 20 anions, and up to as many empty ones that are spread over fewer than ten atoms. The optical permittivity is from r²SCAN in VASP.", "check_against_measurements": {"summary": "Barriers for holes were compared with 18 photoemission values from three groups, mostly of simple oxides on GaN. A change of insulator within one group's values was 0.63 eV off, against 1.03 eV for predicting no change, but among the metal oxides alone it was hardly better than predicting no change. Barriers for electrons failed the same check (1.6 eV off, no better than no change), and oxynitrides, the interface's own dipole and the other properties are unchecked.", "properties": {"barrier for holes": {"bar": "missed, with an error in a change of 0.63 eV, where 0.5 was allowed and predicting no change gives 1.03", "least_change_taken_as_resolved": "0.65 eV"}}, "failed": {"barrier for electrons": "an error in a change of 1.63 eV, against a bar of 0.50 and 1.60 for predicting no change"}}, "known_limit": "Against 12 measured cases on GaN and SiC, ten of this method's conduction edges were within about 0.8 eV, as often high as low. MgO's was about 3 eV too low, and that of an oxide of Al and Ti 1.5 eV too high. So a change in the barrier for electrons between insulators was no better than predicting none.", "caveats": ["By our own rule, a cell is partly crystallised if its cations' strongest Bragg peak is over half a perfect crystal's. Glassy ones have 0.15 to 0.4 of it, and some lie between.", "The hybrid's gaps of these glasses can miss those of real films by about 2 eV either way. Silica's is 9.9 eV against a measured 8.9 (Afanas'ev and Stesmans, 2000), and MgO's barriers on GaN are 2.3 eV for holes and 0.1 for electrons, against a measured 1.2 and 2.8 (Supardan and colleagues, 2019)."], "quench_ps": 13.8, "partly_crystallised": false, "density_g_cm3": 2.323, "optical_permittivity_zz": 2.569, "gap_ev": {"r2scan": 3.253, "hse06": 4.18, "dielectric_dependent_pbe0": 6.223, "dielectric_dependent_pbe0_with_vibrations": 5.86}, "cations": {"Si": {"anions_around": 3.907, "median_bond_angstrom": 1.642}}, "largest_force_left_ev_angstrom": 0.028, "structure_from_learned_potential": {"lattice_angstrom": [[11.93, 0.0, 0.0], [0.0, 11.93, 0.0], [0.0, 0.0, 11.93]], "sites_fractional": [["O", 0.0315, 0.5653, 0.3528], ["Si", 0.0109, 0.5272, 0.5131], ["O", 0.3951, 0.3182, 0.3859], ["O", 0.5611, 0.835, 0.1689], ["O", 0.5953, 0.1286, 0.881], ["N", 0.2729, 0.3214, 0.0971], ["Si", 0.2684, 0.3381, 0.4222], ["Si", 0.5449, 0.1133, 0.6285], ["Si", 0.2464, 0.9728, 0.1935], ["O", 0.2493, 0.4741, 0.4221], ["O", 0.8191, 0.6161, 0.3562], ["Si", 0.7876, 0.4324, 0.8328], ["Si", 0.6538, 0.5149, 0.6466], ["O", 0.6369, 0.1009, 0.0837], ["Si", 0.1969, 0.3935, 0.6527], ["Si", 0.2771, 0.1568, 0.6028], ["Si", 0.4911, 0.2672, 0.2999], ["Si", 0.0453, 0.5109, 0.221], ["Si", 0.8879, 0.0987, 0.2951], ["O", 0.2239, 0.0619, 0.5252], ["N", 0.4727, 0.738, 0.9908], ["O", 0.8234, 0.1465, 0.1837], ["Si", 0.5229, 0.4908, 0.1923], ["O", 0.3363, 0.8827, 0.138], ["Si", 0.8398, 0.9178, 0.6921], ["O", 0.2908, 0.8528, 0.4971], ["O", 0.2659, 0.6789, 0.355], ["Si", 0.9041, 0.7099, 0.1394], ["Si", 0.6466, 0.0937, 0.3889], ["O", 0.4161, 0.144, 0.6016], ["N", 0.8469, 0.0247, 0.987], ["O", 0.8332, 0.224, 0.5766], ["Si", 0.8395, 0.3579, 0.5739], ["O", 0.7136, 0.3217, 0.8534], ["Si", 0.8379, 0.8814, 0.9505], ["Si", 0.1248, 0.2017, 0.8092], ["N", 0.895, 0.9172, 0.8206], ["N", 0.5009, 0.9449, 0.9786], ["N", 0.3127, 0.5439, 0.0017], ["O", 0.9111, 0.7948, 0.0297], ["Si", 0.276, 0.5516, 0.3093], ["Si", 0.3522, 0.758, 0.4239], ["N", 0.6324, 0.7483, 0.3694], ["O", 0.0771, 0.2175, 0.1459], ["O", 0.7168, 0.4055, 0.5945], ["N", 0.6999, 0.8281, 0.966], ["N", 0.9694, 0.5792, 0.1104], ["N", 0.9658, 0.7607, 0.2632], ["O", 0.5469, 0.9982, 0.7003], ["Si", 0.4283, 0.495, 0.7461], ["Si", 0.8054, 0.0974, 0.5344], ["O", 0.5373, 0.5331, 0.0617], ["O", 0.273, 0.9968, 0.3237], ["O", 0.5384, 0.3578, 0.2071], ["O", 0.9792, 0.1876, 0.3407], ["O", 0.7247, 0.8527, 0.6898], ["N", 0.0966, 0.5007, 0.6295], ["O", 0.4403, 0.6729, 0.4855], ["Si", 0.6784, 0.2005, 0.8067], ["Si", 0.5366, 0.0843, 0.9928], ["O", 0.3061, 0.4583, 0.715], ["O", 0.5903, 0.9793, 0.3395], ["Si", 0.5901, 0.8719, 0.6778], ["N", 0.1831, 0.5164, 0.2042], ["O", 0.7939, 0.1305, 0.7927], ["Si", 0.0368, 0.8906, 0.2857], ["O", 0.2585, 0.0862, 0.119], ["O", 0.97, 0.6609, 0.5099], ["N", 0.6533, 0.6277, 0.5743], ["O", 0.0084, 0.1284, 0.8202], ["N", 0.2453, 0.2954, 0.56], ["N", 0.9303, 0.4192, 0.4969], ["O", 0.1755, 0.2827, 0.3397], ["O", 0.4266, 0.8278, 0.3334], ["O", 0.0594, 0.3937, 0.018], ["Si", 0.7054, 0.6518, 0.2912], ["Si", 0.0593, 0.2696, 0.2708], ["Si", 0.7649, 0.0588, 0.1008], ["Si", 0.4388, 0.5942, 0.984], ["N", 0.7902, 0.0825, 0.3954], ["O", 0.5526, 0.8344, 0.5561], ["Si", 0.2914, 0.4705, 0.1164], ["Si", 0.9417, 0.6728, 0.3744], ["O", 0.0233, 0.5339, 0.8601], ["Si", 0.0266, 0.4505, 0.7512], ["O", 0.5245, 0.4587, 0.6651], ["Si", 0.9762, 0.4975, 0.9873], ["O", 0.162, 0.2101, 0.9384], ["N", 0.3863, 0.5136, 0.2273], ["O", 0.621, 0.5498, 0.2665], ["Si", 0.6939, 0.8207, 0.1119], ["Si", 0.5746, 0.7082, 0.5], ["O", 0.7114, 0.5264, 0.7741], ["Si", 0.2094, 0.9522, 0.4403], ["O", 0.1278, 0.9088, 0.1817], ["N", 0.0846, 0.9011, 0.4138], ["O", 0.6071, 0.2151, 0.6924], ["O", 0.8916, 0.4052, 0.7354], ["O", 0.5432, 0.802, 0.7839], ["O", 0.2213, 0.1462, 0.7293], ["O", 0.943, 0.9844, 0.2538], ["Si", 0.3443, 0.1936, 0.1138], ["O", 0.6491, 0.0784, 0.537], ["O", 0.4305, 0.1651, 0.0112], ["O", 0.8479, 0.4629, 0.9502], ["Si", 0.5618, 0.8264, 0.9145], ["N", 0.5927, 0.2138, 0.3716], ["Si", 0.895, 0.0637, 0.8559], ["Si", 0.5553, 0.8534, 0.3139], ["N", 0.7575, 0.7072, 0.1663], ["O", 0.4691, 0.5677, 0.8467], ["O", 0.9959, 0.3874, 0.2449], ["Si", 0.4453, 0.8516, 0.0727], ["O", 0.7497, 0.9345, 0.1591], ["N", 0.8812, 0.0066, 0.6032], ["N", 0.1126, 0.3356, 0.7564], ["O", 0.4169, 0.1806, 0.2253], ["Si", 0.1417, 0.2869, 0.0481]]}, "structure_after_r2scan": {"lattice_angstrom": [[11.85, -0.042, 0.021], [-0.042, 11.772, -0.001], [0.021, -0.001, 12.115]], "sites_fractional": [["O", 0.0314, 0.5689, 0.3404], ["Si", 0.0156, 0.5289, 0.53], ["O", 0.3908, 0.3147, 0.3839], ["O", 0.5585, 0.8325, 0.1679], ["O", 0.5879, 0.1386, 0.8752], ["N", 0.2711, 0.3192, 0.0997], ["Si", 0.2646, 0.3362, 0.4238], ["Si", 0.5487, 0.1107, 0.628], ["Si", 0.2468, 0.9713, 0.1966], ["O", 0.2445, 0.4737, 0.4207], ["O", 0.8169, 0.6192, 0.3624], ["Si", 0.7935, 0.4386, 0.8318], ["Si", 0.6602, 0.5165, 0.6446], ["O", 0.6382, 0.1097, 0.0743], ["Si", 0.2028, 0.394, 0.6583], ["Si", 0.2783, 0.1559, 0.6057], ["Si", 0.4902, 0.2662, 0.3006], ["Si", 0.0433, 0.5114, 0.2173], ["Si", 0.883, 0.0975, 0.2908], ["O", 0.2233, 0.0628, 0.5263], ["N", 0.4709, 0.7385, 0.9898], ["O", 0.8189, 0.15, 0.1833], ["Si", 0.523, 0.4927, 0.1958], ["O", 0.3389, 0.8836, 0.1402], ["Si", 0.8382, 0.9132, 0.6933], ["O", 0.2854, 0.8522, 0.4946], ["O", 0.2588, 0.6786, 0.3536], ["Si", 0.9038, 0.7128, 0.1415], ["Si", 0.6423, 0.0923, 0.3858], ["O", 0.418, 0.139, 0.6045], ["N", 0.8473, 0.0273, 0.9856], ["O", 0.8303, 0.218, 0.5586], ["Si", 0.8381, 0.3516, 0.5497], ["O", 0.713, 0.3289, 0.8491], ["Si", 0.8378, 0.8816, 0.9509], ["Si", 0.1291, 0.2005, 0.8131], ["N", 0.8913, 0.9175, 0.8207], ["N", 0.502, 0.947, 0.9775], ["N", 0.3158, 0.5386, 0.0025], ["O", 0.9112, 0.7974, 0.0318], ["Si", 0.2717, 0.5502, 0.3078], ["Si", 0.3466, 0.7568, 0.4219], ["N", 0.6293, 0.7523, 0.3699], ["O", 0.0748, 0.2145, 0.1498], ["O", 0.7253, 0.4074, 0.5903], ["N", 0.7, 0.8252, 0.9671], ["N", 0.9696, 0.582, 0.1101], ["N", 0.9616, 0.7638, 0.2647], ["O", 0.5575, 0.9972, 0.7032], ["Si", 0.4371, 0.4931, 0.7513], ["Si", 0.8023, 0.0864, 0.5262], ["O", 0.5399, 0.536, 0.0677], ["O", 0.2716, 0.9982, 0.3251], ["O", 0.5365, 0.3579, 0.2085], ["O", 0.9704, 0.1894, 0.3413], ["O", 0.7259, 0.8404, 0.6889], ["N", 0.1013, 0.5033, 0.6407], ["O", 0.4355, 0.6722, 0.4826], ["Si", 0.6788, 0.2053, 0.8032], ["Si", 0.5358, 0.0896, 0.9877], ["O", 0.3145, 0.4587, 0.7167], ["O", 0.5785, 0.9829, 0.3323], ["Si", 0.5914, 0.8666, 0.6796], ["N", 0.1825, 0.5138, 0.2017], ["O", 0.7945, 0.1339, 0.7934], ["Si", 0.0344, 0.8926, 0.2854], ["O", 0.2566, 0.0849, 0.1219], ["O", 0.9786, 0.6602, 0.5067], ["N", 0.6503, 0.6275, 0.5694], ["O", 0.0102, 0.1277, 0.818], ["N", 0.2463, 0.296, 0.5623], ["N", 0.9425, 0.4179, 0.497], ["O", 0.1703, 0.2792, 0.3436], ["O", 0.4211, 0.8256, 0.3309], ["O", 0.0551, 0.3905, 0.0206], ["Si", 0.7052, 0.655, 0.2946], ["Si", 0.0552, 0.269, 0.2721], ["Si", 0.764, 0.0632, 0.0965], ["Si", 0.4419, 0.5919, 0.9868], ["N", 0.7857, 0.0697, 0.3894], ["O", 0.548, 0.8341, 0.5599], ["Si", 0.2921, 0.469, 0.1176], ["Si", 0.9445, 0.6704, 0.3725], ["O", 0.0335, 0.5385, 0.869], ["Si", 0.0342, 0.4519, 0.7633], ["O", 0.5336, 0.4554, 0.6718], ["Si", 0.9771, 0.5002, 0.9897], ["O", 0.1599, 0.206, 0.9425], ["N", 0.3851, 0.5157, 0.228], ["O", 0.6206, 0.5503, 0.2716], ["Si", 0.6926, 0.8201, 0.1112], ["Si", 0.5703, 0.7093, 0.4985], ["O", 0.7224, 0.5335, 0.7666], ["Si", 0.2055, 0.9545, 0.44], ["O", 0.1298, 0.903, 0.1852], ["N", 0.0782, 0.9075, 0.4125], ["O", 0.6143, 0.2152, 0.686], ["O", 0.9023, 0.4083, 0.7495], ["O", 0.5425, 0.7998, 0.7862], ["O", 0.2256, 0.1449, 0.732], ["O", 0.9453, 0.9884, 0.2443], ["Si", 0.3443, 0.1927, 0.1162], ["O", 0.6461, 0.0733, 0.5314], ["O", 0.4279, 0.167, 0.0121], ["O", 0.8468, 0.4726, 0.9506], ["Si", 0.562, 0.8261, 0.9146], ["N", 0.594, 0.217, 0.3724], ["Si", 0.8947, 0.0653, 0.8556], ["Si", 0.5499, 0.8531, 0.3102], ["N", 0.7567, 0.7085, 0.1698], ["O", 0.4782, 0.5615, 0.8536], ["O", 0.992, 0.3868, 0.2434], ["Si", 0.4452, 0.8529, 0.0708], ["O", 0.745, 0.9384, 0.1548], ["N", 0.8764, 0.0004, 0.6011], ["N", 0.1215, 0.3364, 0.7634], ["O", 0.4194, 0.1768, 0.2245], ["Si", 0.1388, 0.2835, 0.0512]]}, "run_times": ["r²SCAN and HSE06 on the channel's crystal in our DFT code (8 atoms): 8 s on 16 vCPUs (Intel Xeon).", "melt, quench and vibrations of the glass with PET-MAD, 6 runs (118 atoms): 2,823 to 2,901 s each on 4 vCPUs (AMD EPYC).", "r²SCAN relaxation of the glass in our DFT code, 6 runs (118 atoms): 81 to 374 s each on 16 vCPUs (AMD EPYC, Intel Xeon).", "levels of the glass in our DFT code, once with HSE06 and twice with dielectric-dependent PBE0, 6 runs (118 atoms): 159 to 203 s each on 16 vCPUs (AMD EPYC).", "melt and quench of the insulator on the channel with PET-MAD, 10 runs (291 atoms): 828 to 2,012 s each on 16 vCPUs (AMD EPYC, Intel Xeon).", "r²SCAN relaxation of the stack in our DFT code, 10 runs (387 atoms): 128 to 334 s each on 16 vCPUs (AMD EPYC, Intel Xeon)."]}